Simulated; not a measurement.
{"formula": "VP4O12", "space_group": "C2/c", "property": "band gap", "method": {"name": "HSE06, without phonons or spin–orbit coupling", "program": "dft", "known_error": "In our tests on seven magnetic oxides of Ti or V, HSE06's gap was 0.9 to 2.2 eV wider than the measured one."}, "notes": ["Excitations within a partly filled d shell can absorb light far below this gap.", "Coordinates of k are in the reciprocal axes of the conventional cell.", "The remaining notes are on the crystal's structure and ground state.", "r²SCAN+U can choose the wrong magnetic order, or give one to a crystal that really has none.", "A U can give moments to a compound with one d electron that really has none, as it does the metal SrVO₃, and VO₂, whose ions really pair."], "caution": "The crystal's structure or ground state is in some doubt; see the notes after the results.", "structure": {"cell": {"a": 11.638, "b": 8.148, "c": 9.799, "beta": 116.72}, "sites": [["V", "4c", 0.25, 0.25, 0], ["P", "8f", -0.0089, 0.242, 0.0291], ["P", "8f", 0.1827, 0.0075, 0.6974], ["O", "8f", 0.0294, 0.3887, 0.4026], ["O", "8f", 0.0536, 0.0922, 0.1502], ["O", "8f", 0.0753, 0.2448, 0.944], ["O", "8f", 0.1428, 0.1602, 0.5855], ["O", "8f", 0.2287, 0.066, 0.8578], ["O", "8f", 0.2259, 0.4025, 0.8343]], "relaxed_in": "r²SCAN+U (U = 1 eV on V)", "starting_structure": "a calculated one from the Materials Project"}, "values": {"band_gap_eV": 2.75, "gap_type": "indirect", "valence_top_at": "zone-boundary point k = (0.5, 0.5, 0)", "conduction_bottom_at": "zone-boundary point k = (1, 0, 0)", "least_direct_gap_eV": 2.79, "least_direct_gap_at": "zone-boundary point k = (0.5, 0.5, 0)", "sizes_of_the_largest_moments_within_atomic_spheres_μB": {"V": 0.81}}, "ground_state": {"method": "r²SCAN+U", "program": "dft", "energy_above_hull_meV_per_atom": 38, "band_gap_eV": 1.5, "magnetic_order": "antiferromagnetic", "kind_of_order_is_decided_in_this_method": false}, "notes_on_the_results": {"notes": ["The remaining notes are on the crystal's structure and ground state.", "Another structure of this formula, one from the Materials Project in space group Pbcn, lies 19 meV per atom below the crystal.", "The magnetic order is undecided, since the lowest states are too close to rank with confidence.", "The gap depends on the order: in r²SCAN+U and on the same k-points, another state, with a net moment of 1.0 μB per formula unit, has a gap that is 0.20 eV narrower."]}, "run_times": {"this_property": ["HSE06 single point with band energies (34 atoms, 18 k-points, bands at 4 k-points, spin-polarised): 2.6 min on 16 vCPUs (Intel Xeon)."]}}